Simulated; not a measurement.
{"formula": "VP3O9", "space_group": "P2_12_12_1", "property": "orbital make-up of the electronic states", "method": {"name": "r²SCAN+U (U = 1 eV on V), with Löwdin's projections of the states", "program": "our DFT code", "known_error": "In our tests on eleven compounds of Cr to Ni, VASP's U, which acts on other orbitals than our DFT code's, gave the d states 1 to 9 points more of the valence edge, in one made the lowest empty state another band's, and moved the d states' centre up by up to 0.4 eV and the anion's p down by up to 0.6 in the five where those were compared, while another choice of orbitals often changes a share by 10 to 60% of itself."}, "notes": ["Our DFT code projects the states on free atoms' orbitals, made orthogonal by Löwdin's method, and our own script averages over energy, so counts and shares are approximate.", "A shell's centre is the mean energy of the middle 80% of its filled states, over all its element's atoms, and its marks are the means around their 10% and 90% points. Its count includes its share of the bonds, so a formally empty shell has one too.", "Energies are from the valence-band top, and states are counted down to −12 eV. A shell may have gaps between its marks, so its centre is a mean and needn't be a level. Weight in a distant band can pull a mark far out, and the centre too.", "The U lowers the filled states of the shell that it acts on and raises the empty ones, so these figures depend on its size.", "The shares of the highest filled and the lowest empty state are means over any states that are degenerate with them. Those within 0.3 eV can differ, since a flatter band nearby can outweigh that state.", "The rest of the states lies in shells that aren't named, such as most elements' outer s, or in no orbital, as between the atoms. Most metals' empty p shells aren't projected on, so their neighbours' counts and shares take in part of that weight.", "The remaining notes are on the crystal's structure and ground state.", "In our tests on oxides, the gap in r²SCAN with a U missed measured ones by 0.5 eV on average, and was about as often too wide as too narrow.", "r²SCAN+U can choose the wrong magnetic order, or give one to a crystal that really has none."], "caution": "Some of these results are doubtful; see the notes after them.", "values": {"filled_shells": {"V 3d": {"electrons_per_atom": 3.0, "centre_eV": -2.19, "lower_mark_eV": -6.9, "upper_mark_eV": -0.1}, "P 3p": {"electrons_per_atom": 1.0, "centre_eV": -7.1, "lower_mark_eV": -10.6, "upper_mark_eV": -3.5}, "O 2p": {"electrons_per_atom": 4.9, "centre_eV": -4.62, "lower_mark_eV": -8.2, "upper_mark_eV": -2.4}}, "shares_within_0.3_eV_of_the_valence_band_top_percent": {"V 3d": 76, "O 2p": 20, "P 3p": 2, "the rest": 2}, "shares_within_0.3_eV_of_the_conduction_band_bottom_percent": {"V 3d": 86, "O 2p": 10, "P 3p": 2, "the rest": 2}, "shares_of_the_highest_filled_state_percent": {"V 3d": 73, "O 2p": 25, "P 3p": 1, "the rest": 2}, "shares_of_the_lowest_empty_state_percent": {"V 3d": 88, "O 2p": 7, "P 3p": 2, "the rest": 2}, "other_spins_edge_below_the_valence_band_top_eV": 1.97, "other_spins_edge_above_the_conduction_band_bottom_eV": 1.28, "top_and_bottom_have_opposite_spins": false}, "structure": {"cell": {"a": 8.438, "b": 8.48, "c": 8.566}, "sites": [["V", "4a", 0.1315, 0.1421, 0.1499], ["P", "4a", 0.0325, 0.6793, 0.6896], ["P", "4a", 0.1832, 0.5121, 0.1899], ["P", "4a", 0.2013, 0.1945, 0.5504], ["O", "4a", 0.0422, 0.2244, 0.6461], ["O", "4a", 0.0947, 0.1232, 0.9164], ["O", "4a", 0.1021, 0.3725, 0.1193], ["O", "4a", 0.1012, 0.5922, 0.3227], ["O", "4a", 0.135, 0.8119, 0.6366], ["O", "4a", 0.1429, 0.5346, 0.7444], ["O", "4a", 0.1544, 0.1635, 0.3864], ["O", "4a", 0.1927, 0.917, 0.1347], ["O", "4a", 0.2185, 0.6348, 0.054]], "relaxed_in": "r²SCAN+U (U = 1 eV on V)", "starting_structure": "a calculated one from the Materials Project"}, "ground_state": {"method": "r²SCAN+U", "program": "our DFT code", "energy_above_hull_meV_per_atom": 9, "magnetic_order": "ferromagnetic", "kind_of_order_is_decided_in_this_method": false}, "notes_on_the_results": {"notes": ["What a shell has below the lowest energy that is counted, as in the 2s bands of N, O and F, is left out, so its count can be short. That limit may run through a band here, so the marks and centres of P 3p may depend on it.", "The remaining notes are on the crystal's structure and ground state.", "The crystal lies 9 meV per atom above another structure of this formula, a measured one (COD 1530419) in space group Cc.", "The magnetic order is undecided, since the lowest states are too close to rank with confidence.", "The gap depends on the order: in r²SCAN+U and on the same k-points, another state, with opposed spins and no net moment, has a gap that is 0.09 eV wider.", "The electrons with a U may settle in several states, and this is the lowest that a search found in this cell."]}, "run_times": {"this_property": ["Our DFT code, r²SCAN+U single point with density of states (52 atoms, 3×3×3 k-mesh, 7×7×7 k-mesh for the density of states, spin-polarised): 5.8 min on 16 vCPUs (AMD EPYC)."]}}